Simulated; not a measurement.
{"formula": "Cs2LiTiCl6", "space_group": "Immm", "property": "electric field gradients and quadrupole couplings", "method": {"name": "r²SCAN+U+rVV10 (U = 1.4 eV on Ti)", "program": "dft", "known_error": "In our tests on 74 crystals, none a known magnet or with a U, 83 quadrupole couplings lay typically 10% from the measured ones, but small ones can be far off, and in four salts with nearly degenerate d orbitals Fe's Mössbauer splittings were mostly 1.6 to 3 times too large."}, "notes": ["The gradients are for atoms at rest. Vzz is the tensor's principal value of largest size. A coupling is the size of eQVzz/h, for the isotope's tabulated quadrupole moment Q (Stone, IAEA, INDC(NDS)-0833, 2021). A site's number counts its element's sites in the structure's order.", "The gradients are those of the magnetic state, whose order, uneven filling of the orbitals or slight distortion can give a site a gradient or an asymmetry that the structure's symmetry forbids. Where it makes a site's atoms differ, the largest is given. An NQR line leaves out the hyperfine field of that order, which would split it.", "The remaining notes are on the crystal's structure and ground state.", "In our tests on five chlorides and bromides, the gap in r²SCAN with a U was up to 1.5 eV too narrow.", "r²SCAN+U+rVV10 can choose the wrong magnetic order, or give one to a crystal that really has none.", "A U can give moments to a compound with one d electron that really has none, as it does the metal SrVO₃, and VO₂, whose ions really pair.", "With a U, an order of the d orbitals can distort a crystal far more than it really does."], "caution": "The crystal's structure or ground state is in some doubt; see the notes after the results.", "values": {"sites": {"Cs": {"Vzz_1e21_V_per_m2": -0.89, "asymmetry": 0.46, "isotope": "133Cs", "quadrupole_coupling_size_MHz": 0.074, "highest_NQR_line_MHz": 0.015}, "Li": {"Vzz_1e21_V_per_m2": -0.019, "asymmetry": 0.16, "isotope": "7Li", "quadrupole_coupling_size_MHz": 0.018, "highest_NQR_line_MHz": 0.009}, "Ti": {"Vzz_1e21_V_per_m2": 8.86, "asymmetry": 0.11, "isotope": "49Ti", "quadrupole_coupling_size_MHz": 52.9, "highest_NQR_line_MHz": 11.3}, "Cl1": {"Vzz_1e21_V_per_m2": 8.83, "asymmetry": 0.27, "Vzz_axis": "along c (along its bonds to Li and Ti)", "isotope": "35Cl", "quadrupole_coupling_size_MHz": 17.5, "highest_NQR_line_MHz": 8.83}, "Cl2": {"Vzz_1e21_V_per_m2": 8.72, "asymmetry": 0.15, "Vzz_axis": "along its bonds to Li and Ti", "isotope": "35Cl", "quadrupole_coupling_size_MHz": 17.2, "highest_NQR_line_MHz": 8.65}}}, "structure": {"cell": {"a": 7.117, "b": 7.165, "c": 10.124}, "sites": [["Cs", "4i", 0, 0, 0.251], ["Li", "2b", 0, 0.5, 0.5], ["Ti", "2d", 0.5, 0, 0.5], ["Cl", "4j", 0.5, 0, 0.2562], ["Cl", "8n", 0.2402, 0.2577, 0]], "relaxed_in": "r²SCAN+U+rVV10 (U = 1.4 eV on Ti)", "starting_structure": "a calculated one from the Alexandria database"}, "ground_state": {"method": "r²SCAN+U+rVV10", "program": "dft", "energy_above_hull_meV_per_atom": 0, "magnetic_order": "ferromagnetic", "kind_of_order_is_decided_in_this_method": false}, "notes_on_the_results": {"notes": ["By Löwdin's projections, Cl1's p orbital along the axis of Vzz holds 1.78 electrons, and the two across it 1.86 each on average; Cl2's p orbital along the axis of Vzz holds 1.77 electrons, and the two across it 1.86 each on average. These counts move charge from anions to cations, so they compare only between sites with like neighbours, and to about 0.03 electron. In our tests an imbalance of under 0.2 electron followed the gradient poorly.", "The remaining notes are on the crystal's structure and ground state.", "The crystal's structure is within 0.1 Å of space group Fm-3m.", "The crystal's relaxation began in space group Fm-3m with 10 atoms in the primitive cell, and didn't keep that symmetry.", "The magnetic order is undecided, since the lowest states are too close to rank with confidence. The spins lie 7.1 Å or more apart and hardly couple, so they would be paramagnetic at all but the lowest temperatures.", "The gap depends on the order: in r²SCAN+U+rVV10 and on the same k-points, another state, with opposed spins and no net moment, has a gap that is 0.20 eV wider.", "The electrons with a U may settle in several states, and this is the lowest that a search found in this cell."]}, "run_times": {"this_property": ["r²SCAN+U+rVV10 single point with electric field gradients (10 atoms, 144 k-points, spin-polarised): 16 s on 16 vCPUs (Intel Xeon).", "r²SCAN+U+rVV10 single point (10 atoms, 144 k-points, spin-polarised): 23 s on 16 vCPUs (Intel Xeon).", "Together these used 10 vCPU-minutes."]}}